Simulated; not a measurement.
{"formula": "Sr3W2O9", "space_group": "C2/c", "property": "point defect", "of": {"defect": "F on O's site", "site": ["O", "8f", 0.1202, 0.4829, 0.9124]}, "method": {"name": "HSE06 supercell at one k-point, with the atoms held where r²SCAN left them after a search in PBEsol, and corrected for its size", "program": "VASP 6.6.1, with our DFT code for the band gap and the permittivities, and pydefect 0.10.1 for the correction", "known_error": "Twenty donors' levels were 0.13 eV from measured ones on average, but the eight deeper than 0.1 eV were 0.3 off and the worst 1.2."}, "notes": ["Only the nearest neighbours are listed, so longer bonds may be left out.", "In such a compound of W, HSE06's gap may be too wide as well as too narrow, and the levels' depths err with it.", "The remaining notes are on the crystal's structure and ground state.", "The measured crystal that matches it was made under high pressure, and may be only metastable at normal pressure.", "In a wide-gap oxide of Ti, V, Nb, Ta, Mo or W, the gap in r²SCAN is typically 0 to 15% below the measured edge of absorption, by our tests."], "caution": "Some of these results are doubtful; see the notes after them.", "values": {"host_band_gap_eV": 4.3, "stable_charges": [1, 0], "further_charges_may_be_stable": true, "transition_levels": [{"charges": "+1/0", "above_valence_band_eV": 3.84, "below_conduction_band_eV": 0.46}]}, "structure": {"cell": {"a": 9.666, "b": 5.585, "c": 13.778, "beta": 103.15}, "sites": [["Sr", "4e", 0, 0.2405, 0.25], ["Sr", "8f", 0.1036, 0.2517, 0.5629], ["W", "8f", 0.1988, 0.259, 0.844], ["O", "4e", 0, 0.7472, 0.25], ["O", "8f", 0.1163, 0.2061, 0.0906], ["O", "8f", 0.1202, 0.4829, 0.9124], ["O", "8f", 0.158, 0.0075, 0.4061], ["O", "8f", 0.2441, 0.4295, 0.2614]], "relaxed_in": "r²SCAN", "starting_structure": "a measured one from the Crystallography Open Database"}, "ground_state": {"method": "r²SCAN", "program": "our DFT code", "energy_above_hull_meV_per_atom": 17, "magnetic_order": "none"}, "notes_on_the_results": {"notes": ["Charges from +1 to −1 were calculated, in a supercell of 84 atoms whose images lie 9.7 Å apart. There, at one mean-value k-point, away from Γ, VASP relaxed nine defect structures with PBEsol, and then, with r²SCAN, the best at each charge that the defect held. A relaxation stops, often at its first step in the second functional, once it is predicted to gain under 4 meV more in the first or 8 meV in the second, and that gain is counted. One that runs out of steps may have up to 50 meV left. The size correction (after Kumagai and Oba) uses a static permittivity of 20 to 72 by axis. Of three sites it is on the one that is lowest at a charge of +1, by 0.06 and 0.23 eV in PBEsol. Its other charges were started only there, and on another site its levels may differ. Of the five sites that O has, only three were calculated.", "VASP then ran HSE06 on two of the defect's structures and on the perfect cell, with the atoms held. Those are the states that were stable in r²SCAN or might become so, and the hybrid hasn't tested any other charge. The valence-band top is the perfect cell's highest level, moved by r²SCAN's step from its k-point to the true top, and the gap of 4.3 eV is HSE06's by our DFT code. These values leave out spin–orbit coupling, which narrows the ground state's gap by 0.07 eV.", "As the Fermi level rises through the gap, the defect's charge goes from +1 to 0. (+1/0) lies 3.84 eV above the valence-band top and 0.46 eV below the conduction-band bottom. No negative state was found to be stable in the gap (but no starting structure put a second electron into the first one's distortion).", "Counting from the valence-band top, the study from r²SCAN's energies, in the same gap, has (+1/0) at 3.57 eV. That study's energy at a charge of 0 isn't plain r²SCAN's, whose self-interaction tends to spread a carrier. The trapped electron's energy is taken from its orbital, as calculated in the same structure without that carrier.", "At a charge of +1, it has 1 W at 2.08 Å and 3 Sr at 2.57 to 2.82 Å, where O had 1 W at 1.83 Å and 3 Sr at 2.58 to 2.75 Å. At a charge of 0, with one unpaired electron and 77% of the atoms' spin on one W, it has 1 W at 2.09 Å and 3 Sr at 2.50 to 2.86 Å, where O had 1 W at 1.83 Å and 3 Sr at 2.58 to 2.75 Å.", "With self-interaction taken out, the study in r²SCAN traps an electron 0.73 eV from the conduction-band bottom, at a charge of 0. Methods can differ by half an eV or more on such a carrier, even on one structure.", "At a charge of −1 the extra electrons spread widely from each of the search's usual starting structures that settled in PBEsol, whose conduction band lies too low. So three distorted starting structures were relaxed again at a k-point where that band lies 0.11 eV higher. None gave a settled structure with those electrons localised in the gap. A DX centre isn't ruled out."]}, "run_times": {"this_property": ["Our DFT code, r²SCAN single point (28 atoms, 30 k-points): 15 s on 4 vCPUs (Intel Xeon 6975P-C).", "Our DFT code, HSE06 single point with band energies (28 atoms, 15 k-points, bands at 5 k-points): 2.0 min on 16 vCPUs (AMD EPYC).", "Our DFT code, r²SCAN single point with band energies (28 atoms, 54 k-points, bands at 4 k-points): 16 s on 4 vCPUs (AMD EPYC 9R45).", "Our DFT code, r²SCAN DFPT Γ-point phonons, permittivity and Born charges with their ground state (28 atoms, 30 k-points, further k-points of its own for the field's response): 6 s on one H100 GPU.", "Our DFT code, r²SCAN DFPT Γ-point phonons with their ground state (28 atoms, 120 k-points): 3.7 min on 16 vCPUs (Intel Xeon).", "pydefect, finite-size charge corrections, 12 runs: 2 to 4 s each on 4 vCPUs, summing to 37 s.", "Its runs, timed or not, include those on the perfect crystal, and the semilocal search for the defect's structures."]}}